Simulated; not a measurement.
{"formula": "PdPt2Ga6", "space_group": "P-3m1", "property": "plasma frequency and Fermi velocity", "method": {"name": "r²SCAN", "program": "The DFT code and BoltzTraP2 26.3.1", "known_error": "In our tests on 28 metals, its plasma frequencies missed the measured ones by 13% in the median and were mostly too high, most of all in the magnets Fe and FeSn, at 1.7 and 2.6 times the measured."}, "notes": ["BoltzTraP2 interpolated the bands from 2719 irreducible k-points. The sums over the Fermi surface are at 300 K, without spin–orbit coupling. The plasma frequency is Drude's, unscreened. All electrons are taken to have one mean free path λ, which isn't calculated. Correlations that make electrons heavier are left out."], "structure": {"cell": {"a": 4.179, "c": 10.334}, "sites": [["Pd", "1a", 0, 0, 0], ["Pt", "2d", "1/3", "2/3", 0.332], ["Ga", "2c", 0, 0, 0.2486], ["Ga", "2d", "1/3", "2/3", 0.0835], ["Ga", "2d", "1/3", "2/3", 0.5812]], "relaxed_in": "r²SCAN", "starting_structure": "a calculated one from the Alexandria database"}, "values": {"plasma_frequency_eV": 7.76, "rms_fermi_velocity_1e5_m_per_s": 10.6, "resistivity_times_mean_free_path_1e-16_ohm_m2": 8.96, "lowest_plasma_frequency_eV": 7.43, "highest_plasma_frequency_eV": 7.92, "resistivity_times_mean_free_path_along_best_axis_1e-16_ohm_m2": 8.67, "resistivity_times_mean_free_path_along_worst_axis_1e-16_ohm_m2": 9.62}, "ground_state": {"method": "r²SCAN", "program": "dft", "energy_above_hull_meV_per_atom": 8, "magnetic_order": "none"}, "notes_on_the_results": {"notes": ["The plasma frequency is 7.92 eV in the ab plane and 7.43 along c, with a root mean square of 7.76. On their own k-mesh, these sums have 0.36 states per eV and atom at the Fermi level.", "The resistivity times λ is 8.67 × 10⁻¹⁶ Ω m² in the ab plane and 9.62 along c, with a harmonic mean of 8.96."]}, "run_times": {"this_property": ["r²SCAN single point with band energies (9 atoms, 400 k-points, bands at 68 k-points): 15 s on 4 vCPUs (AMD EPYC).", "r²SCAN single point with band energies, 9 runs (9 atoms, 400 k-points): from 12 s (bands at 362 k-points) to 27 s (bands at 1,359 k-points) on 16 vCPUs (AMD EPYC), summing to 2.8 min.", "BoltzTraP2, band interpolation and Boltzmann transport, 5 runs (9 atoms, 8 bands): from 16 s (68 irreducible k-points) to 60 s (2,719 irreducible k-points) on 4 vCPUs (AMD EPYC), summing to 2.3 min.", "Together these used 55 vCPU-minutes."]}}